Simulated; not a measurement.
{"formula": "ZnInGaSe3S", "space_group": "P1", "property": "Pockels effect", "method": {"name": "r²SCAN perturbation theory for χ⁽²⁾, the Raman tensors and the Born charges, and r²SCAN+rVV10 finite displacements for the vibrations at Γ, in a clamped cell at 0 K and at low optical frequency", "program": "The DFT code, with our own scripts for combining those by Veithen, Gonze and Ghosez's formula", "known_error": "In our tests on ten bulk crystals with gaps over 1.5 eV in r²SCAN, a main entry was typically 16% from the measured one and 0.6 to 1.3 times it, but three or four times off against films of AlN and GaN, and other entries were rougher."}, "notes": ["r is in Voigt's notation, with x along a, y along b and z normal to both. Symmetry gives the entries that aren't listed, and all change sign in the inverted crystal.", "Each largest value is over all polarisations of the light and directions of the field. The field's sense, which isn't given, is the one that makes r positive, and its parts' signs follow that.", "A field E changes the refractive index n by −n³rE/2.", "The electrons' and the ions' parts are given for the six largest entries only.", "The remaining notes are on the crystal's structure and ground state.", "The gap in r²SCAN+rVV10 is typically 20 to 30% too narrow, by our tests."], "structure": {"cell": {"a": 5.647, "b": 5.648, "c": 6.715, "alpha": 65.14, "beta": 65.15, "gamma": 89.31}, "sites": [["Zn", "1a", 0, 0, 0], ["In", "1a", 0.5076, 0.4884, 0.004], ["Ga", "1a", 0.7571, 0.2443, 0.5103], ["Se", "1a", 0.1151, 0.0817, 0.2824], ["Se", "1a", 0.3762, 0.8862, 0.725], ["Se", "1a", 0.6166, 0.6255, 0.2828], ["S", "1a", 0.8935, 0.3619, 0.739]], "relaxed_in": "r²SCAN+rVV10", "starting_structure": "a calculated one from the Open Quantum Materials Database"}, "values": {"largest_r_pm_per_V": 4.14, "largest_n3r_pm_per_V": 67.0, "largest_n3r_over_the_permittivity_along_the_field_pm_per_V": 7.01, "of_the_largest_r": {"light_polarised": "at θ = 51° from z and φ = −43° from x", "field": "at θ = 56° from z and φ = −48° from x", "electrons_part_pm_per_V": 3.4, "ions_part_pm_per_V": 0.73, "clamped_permittivity_along_the_field": 9.58, "vibrations_that_give_most": [{"frequency_cm-1": 74, "part_pm_per_V": 0.81, "kinetic_energy": "53% on Se, 26% on In and 12% on Zn"}, {"frequency_cm-1": 127, "part_pm_per_V": 0.52, "kinetic_energy": "63% on Se and 32% on Ga"}, {"frequency_cm-1": 191, "part_pm_per_V": -0.36, "kinetic_energy": "55% on Se and 37% on Zn"}]}, "r_pm_per_V": {"r41": -3.55, "r52": -3.54, "r63": -3.13, "r53": 0.43, "r11": 0.29, "r21": -0.24, "r31": 0.22, "r51": -0.19, "r62": -0.16, "r32": -0.16, "r13": -0.12, "r33": 0.12, "r43": -0.11, "r23": 0.09, "r22": -0.08, "r61": 0.03, "r42": 0.01, "r12": -0.01}, "electrons_parts_pm_per_V": {"r41": -2.8, "r52": -2.8, "r63": -2.83, "r53": 0.21, "r11": 0.16, "r21": -0.22}, "ions_parts_pm_per_V": {"r41": -0.76, "r52": -0.74, "r63": -0.29, "r53": 0.22, "r11": 0.13, "r21": -0.02}, "refractive_indices_for_light_polarised": {"at θ = 79° from z and φ = 148° from x": 2.52, "at θ = 56° from z and φ = −115° from x": 2.528, "at θ = 36° from z and φ = 43° from x": 2.55}}, "ground_state": {"method": "r²SCAN+rVV10", "program": "dft", "energy_above_hull_meV_per_atom": 12, "magnetic_order": "none"}, "notes_on_the_results": {"notes": ["The electrons' response keeps r²SCAN's own gap, which is about 1.9 eV on its k-mesh, though a mesh can miss the band edges. The cell is clamped, as above its acoustic resonances, so the part that a piezoelectric strain adds is left out.", "The product n³r is largest for about the same light and field as r.", "The ratio of n³r to the clamped permittivity along the field is largest for about the same light and field as r."]}, "run_times": {"this_property": ["r²SCAN DFPT Raman tensors and χ⁽²⁾ with their ground state (7 atoms, 4×4×4 k-mesh, 294-point k-mesh for the density and further k-points of its own for the field's response): 7.5 min on 16 vCPUs (AMD EPYC).", "r²SCAN+rVV10 finite-difference Γ-point phonons with their ground state (7 atoms, 100 k-points): 1.7 min on 16 vCPUs (AMD EPYC).", "r²SCAN DFPT permittivity and Born charges with their ground state (7 atoms, 100 k-points, further k-points of its own for the field's response): 54 s on 16 vCPUs (AMD EPYC).", "Together these used 2.7 vCPU-hours."]}}